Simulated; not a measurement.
{"capacitor": "A film of wurtzite AlN (0001), 8 cation planes thick, at the polar bulk's lattice, between Au(111) electrodes", "model": "It's a periodic stack at 0 K, which starts as one domain with abrupt, coherent interfaces, though the search may move their outermost anions. One slab of the electrode joins the film's top to the next image's bottom, which shorts the capacitor. The cell's area is 8.3 Å², each plane has 1 of the film's cations, and the electrodes are strained onto it. Unless a change is named, the film starts stoichiometric, in whole bilayers. Polarisation is counted from the flat, layered form's, so it points to the metal-polar face.", "method": "Plane-wave PAW DFT in VASP 6.6.1 at 520 eV, with 16 irreducible k-points, Gaussian smearing of 0.15 eV and no spin. For each face the learned potential PET-MAD proposed structures, from a basin-hopping search of the registry and the outermost atoms' places, at one orientation of the electrode. Where it found several low ones, they were ranked by three DFT steps each, in a film of 6 cation planes whose middle was held as in the bulk. The whole stack's atoms and its third cell vector were then relaxed in r²SCAN+rVV10, with PET-MAD proposing the steps. Every other method is a single point on that structure. A barrier is the distance from the Fermi level to the film's band edge, extrapolated to its outermost cations along the straight line of the electrostatic potential at its middle's atoms, whose slope is the field. In a polar (001) fluorite that line is fitted with a tail from each face, which falls to 31% a plane, so its field is the one that the middle would have without the faces' distortions. r²SCAN+rVV10's edges are those of a crystal that repeats the film's middle, on a Γ-centred mesh and without spin–orbit coupling. Each other method's edges are those, moved by its difference from r²SCAN+rVV10 in the bulk. r²SCAN+rVV10, PBEsol, LDA and RPBE, whose gaps are too small, are each self-consistent in the whole stack, as is TASK, whose gap is wider. The values with HSE06's edges keep r²SCAN+rVV10's potential and Fermi level in the stack. The polarisation is the Berry phase of the crystal that repeats the middle, and the displacement field adds the electrons' response to the film's field, by PBEsol's optical permittivity. A layer's offset is null where it lacks a fifth or more of the bulk's anions. A contact is a pair within 1.2 times the sum of its covalent radii, and isn't a bond where anions lie between two metals.", "known_errors": "These ideal interfaces miss our marks against measured ones, which are rough, oxidised and full of defects. Our 52 barriers with HSE06's edges are a mean of 0.6 eV (28%) off, counting three that we couldn't calculate as wholly wrong, and their changes between electrodes 0.47 eV (94%), with 71% of signs right. In GaN the Fermi level always came out too near the valence band, by up to 1.2 eV. In our own tests, HSE06 in the whole stack differed from its edges alone by a mean of 0.15 eV, and by up to 0.7 (25%). An electrode twice as thick moved two stacks' barriers by up to 0.07 eV (3%), and Quantum ESPRESSO matched VASP's PBEsol barriers to a mean of 0.01 eV (under 1%). The barriers' changes on switching also miss our mark. Eight are a mean of 0.7 eV (130%) from measured ones, which is worse than guessing no change. SrRuO₃'s screening length on BaTiO₃ is 2.1 and 3.4 times two measured ones. An electrode twice as thick moved two stacks' changes by 0.05 eV (14 and 10%). Faces of nearly the same energy can have very different barriers, and the search can miss a lower one. Between HfO₂, Hf₀.₅Zr₀.₅O₂ and ZrO₂ on one electrode, beyond the usual shift between those films, 30% of the barriers differed by over 0.25 eV (14% of their mean), and the worst by 2.5 eV, which can reverse the change on switching. So such a difference may come from the face that was found, and not from the film or electrode.", "numerical_checks": "The relaxation took 11 DFT points, and left a largest force of 0.026 eV/Å. A single point with spin ended with no moment over 0.05 µB. A finer k-mesh moves PBEsol's barriers by up to 0.078 eV (1.8% of its gap), and the voltage across the film from -1.045 to -1.066 V (by 2%).", "doubts": ["The electrode is strained by up to 6.6%."], "the_film's_bulk": {"lattice": "stress-free", "atoms_in_its_cell": 4, "that_cell's_r²SCAN+rVV10_edges_A": [3.101, 3.101, 4.968], "angles_deg": [90.0, 90.0, 120.0], "gaps_eV": {"r²SCAN+rVV10": 4.93, "PBEsol": 4.22, "LDA": 4.32, "RPBE": 4.34, "TASK": 6.01, "HSE06": 5.67}, "the_polar_phase's_r²SCAN+rVV10_polarisation_across_the_film_uC_per_cm2": 135.2, "its_PBEsol_optical_permittivity": 4.7}, "the_electrodes": {"crystal": "fcc Au", "face": "Au(111)", "r²SCAN+rVV10_bulk_a_b_c_A": [4.112, 4.112, 4.112], "principal_strains_to_fit_the_film_percent": [6.6, 6.6], "atomic_planes": 5, "atoms_in_its_first_plane": {"Au": 1}}, "on_switching": {"about": "The downward state is the upward one inverted. Each polarity has its own lowest interfaces, so these include any change in their bonding or registry, which a real electrode may not follow. The effective screening length is ε₀ times the barrier's change over the displacement field's, and is negative where that bonding outweighs the imperfect screening.", "either_electrode": {"electron_barrier_with_the_polarisation_pointing_away_less_towards_it_eV": {"r²SCAN+rVV10": 1.1, "PBEsol": 1.05, "LDA": 1.06, "RPBE": 1.06, "TASK": 1.16, "the_methods_agree_in_sign": "yes", "PBEsol_on_a_finer_k-mesh": 1.07}, "r²SCAN+rVV10_effective_screening_length_A": 0.038}}, "polarised_upwards": {"outcome": "It stays polar, with 98% of the bulk's polarisation across its middle.", "between_the_outermost_cation_planes_A": 17.38, "barriers_at_the_bottom_and_top_eV": {"HSE06's edges on r²SCAN+rVV10's line-up": {"for_electrons": [4.19, 3.09], "for_holes": [1.45, 2.55]}, "r²SCAN+rVV10": {"for_electrons": [4.1, 2.99], "for_holes": [0.8, 1.9]}, "PBEsol": {"for_electrons": [3.54, 2.49], "for_holes": [0.66, 1.7]}, "LDA": {"for_electrons": [3.65, 2.59], "for_holes": [0.64, 1.7]}, "RPBE": {"for_electrons": [3.61, 2.55], "for_holes": [0.7, 1.76]}, "TASK": {"for_electrons": [5.05, 3.89], "for_holes": [0.93, 2.09]}, "PBEsol_on_a_finer_k-mesh": {"for_electrons": [3.61, 2.55], "for_holes": [0.58, 1.64]}}, "upward_field_in_the_film_MV_per_cm": {"r²SCAN+rVV10": -6.3, "PBEsol": -6.0, "LDA": -6.1, "RPBE": -6.1, "TASK": -6.7}, "r²SCAN+rVV10_in_the_middle": {"upward_polarisation_of_its_structure_at_no_field_uC_per_cm2": 132.0, "upward_displacement_field_uC_per_cm2": 129.3, "strain_across_the_film_percent": -0.3}, "r²SCAN+rVV10_cation_planes_from_the_bottom": {"height_A": [0.0, 2.48, 4.96, 7.43, 9.91, 12.38, 14.86, 17.38], "cations'_offset_above_their_layer's_anions_A": [0.5, 0.57, 0.57, 0.57, 0.57, 0.57, 0.57, 0.62], "that_offset_in_the_bulk_A": [0.59, 0.59, 0.59, 0.59, 0.59, 0.59, 0.59, 0.59], "states_at_the_Fermi_level_per_eV_and_cation": [0.002, 0.00076, 5.7e-05, 9e-06, 7.1e-05, 0.00025, 0.0034, 0.021], "cations'_mean_Bader_charge_e": [2.42, 2.41, 2.41, 2.41, 2.41, 2.41, 2.41, 2.33]}, "r²SCAN+rVV10_interfaces": {"bottom": {"outermost_cations_to_the_electrode's_first_plane_A": 2.65, "that_plane's_buckling_A": 0.0, "outermost_non-metals'_heights_beyond_those_cations_A": {"N": [0.5]}, "contacts_from_the_film_to_the_electrode": [{"pair": "N–Au", "per_nm2": 12.0, "shortest_and_mean_A": [2.15, 2.15]}], "Bader_charge_of_the_electrode's_nearer_half_e_per_nm2": 1.75, "outermost_non-metals'_mean_Bader_charges_e": {"N": -2.03}, "search": "Of 192 structures relaxed on PET-MAD, no other was distinct and low enough to try in DFT."}, "top": {"outermost_cations_to_the_electrode's_first_plane_A": 2.23, "that_plane's_buckling_A": 0.0, "outermost_non-metals'_heights_beyond_those_cations_A": {"N": [-0.62]}, "contacts_from_the_film_to_the_electrode": [{"pair": "Al–Au", "per_nm2": 36.0, "shortest_and_mean_A": [2.8, 2.86]}], "Bader_charge_of_the_electrode's_nearer_half_e_per_nm2": -6.05, "outermost_non-metals'_mean_Bader_charges_e": {"N": -2.38}, "search": "PET-MAD relaxed 192 structures, and DFT tried 4. In J/m² over the chosen one they had 0.00, 0.01, 0.06, 0.17 in r²SCAN+rVV10, roughly, and 0.00, 0.01, 0.07, 0.16 on PET-MAD."}}, "r²SCAN+rVV10_structure": {"formula": "Al8N8Au5", "cell_A": [[3.101, 0.0, 0.0], [-1.55, 2.685, 0.0], [-0.127, 0.23, 30.969]], "atoms_x_y_z_A": "Au 0.00 1.79 -4.80; Au 1.55 0.91 -2.65; N 1.53 0.95 -0.50; Al -0.02 0.05 0.00; N -0.02 0.06 1.91; Al 1.53 0.95 2.48; N 1.52 0.95 4.39; Al -0.03 0.06 4.96; N -0.03 0.06 6.86; Al 1.52 0.95 7.43; N 1.52 0.95 9.34; Al -0.03 0.06 9.91; N -0.03 0.06 11.81; Al 1.52 0.95 12.38; N 1.53 0.95 14.29; Al -0.02 0.05 14.86; N -0.02 0.06 16.76; Al 1.53 0.95 17.38; Au -0.12 1.95 19.61; Au 1.43 1.08 21.86; Au 2.98 0.20 24.02"}}, "run_times": ["r²SCAN+rVV10 relaxation of the film's bulk crystal in VASP (4 atoms): 126 s on 32 vCPUs (AMD EPYC).", "r²SCAN+rVV10, PBEsol, LDA, RPBE, TASK band edges of the film's bulk crystal in VASP (4 atoms): 22 s on 32 vCPUs (AMD EPYC).", "HSE06 band edges of the film's bulk crystal in VASP (4 atoms): 49 s on 32 vCPUs (AMD EPYC).", "r²SCAN+rVV10 Berry phases and PBEsol optical permittivity of the film's bulk crystal in VASP (4 atoms): 206 s on 32 vCPUs (Intel Xeon).", "r²SCAN+rVV10 relaxation of an electrode's bulk crystal in VASP (4 atoms): 206 s on 16 vCPUs (AMD EPYC).", "search for an interface's structure with the learned potential PET-MAD, 2 runs (13 atoms): 67 to 74 s each on 32 vCPUs (AMD EPYC).", "first relaxation of a capacitor with the learned potential PET-MAD, 5 runs (17 to 21 atoms): 13 to 16 s each on 8 vCPUs (AMD EPYC, Intel Xeon).", "r²SCAN+rVV10 relaxation of a capacitor in VASP, with steps from PET-MAD, 5 runs (17 to 21 atoms): 345 to 1,148 s each on 32 vCPUs (AMD EPYC).", "r²SCAN+rVV10 single point of a capacitor in VASP, with Bader charges by critic2 (21 atoms): 158 s on 32 vCPUs (AMD EPYC).", "PBEsol, LDA, RPBE single points of a capacitor in VASP (21 atoms): 70 s on 32 vCPUs (Intel Xeon).", "PBEsol single point of a capacitor in VASP (21 atoms): 93 s on 32 vCPUs (AMD EPYC).", "r²SCAN+rVV10 single point of a capacitor with spin in VASP (21 atoms): 399 s on 32 vCPUs (AMD EPYC).", "TASK single point of a capacitor in VASP (21 atoms): 88 s on 32 vCPUs (AMD EPYC).", "r²SCAN+rVV10 band edges and Berry phase of a crystal that repeats the film's middle in VASP (4 atoms): 70 s on 32 vCPUs (AMD EPYC)."]}